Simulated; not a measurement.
{"formula": "Rb2U3NbO12", "space_group": "C2/m", "property": "band gap", "method": {"name": "HSE06, without phonons or spin–orbit coupling", "program": "dft", "known_error": "We have no test on such magnets, and in our tests on four magnetic dioxides of actinides HSE06 missed the measured gap by 0.3 eV on average."}, "notes": ["Whether the gap is direct is judged in the zone of the magnetic cell, which is twice as large as the crystal's primitive cell and folds its bands.", "Spin–orbit coupling, which is left out, splits a partly filled f shell, and may change this gap markedly.", "The remaining notes are on the crystal's structure and ground state.", "The ground state's moments on uranium are the spins alone, without the orbital moments that spin–orbit coupling brings. The real moments on uranium, and their order, may be quite different, or they may vanish.", "r²SCAN+U can choose the wrong magnetic order, or give one to a crystal that really has none.", "With a U, an order of the f orbitals can distort a crystal far more than it really does."], "caution": "The crystal's structure or ground state is in some doubt; see the notes after the results.", "structure": {"cell": {"a": 13.18, "b": 7.933, "c": 7.621, "beta": 123.56}, "sites": [["Rb", "4i", 0.3425, 0, 0.0615], ["U", "2a", 0, 0, 0], ["U", "4f", 0.25, 0.25, 0.5], ["Nb", "2c", 0, 0, 0.5], ["O", "4i", 0.0634, 0, 0.8032], ["O", "4i", 0.3164, 0, 0.5632], ["O", "8j", 0.1209, 0.1776, 0.5583], ["O", "8j", 0.1335, 0.1966, 0.1846]], "relaxed_in": "r²SCAN+U (U = 1 eV on uranium)", "starting_structure": "a calculated one from the Alexandria database"}, "values": {"band_gap_eV": 2.84, "gap_type": "direct", "least_direct_gap_eV": 2.84, "band_gap_with_spin_orbit_eV": null, "sizes_of_the_largest_moments_within_atomic_spheres_μB": {"U": 0.86}}, "ground_state": {"method": "r²SCAN+U", "program": "dft", "energy_above_hull_meV_per_atom": 44, "band_gap_eV": 1.44, "band_gap_with_spin_orbit_eV": 1.09, "magnetic_order": "antiferromagnetic", "kind_of_order_is_decided_in_this_method": false}, "notes_on_the_results": {"notes": ["HSE06 with spin–orbit coupling isn't set up here for magnets. The change that the coupling makes in r²SCAN+U would leave a gap of 2.49 eV, but what it does to this partly filled shell there needn't hold in HSE06.", "The remaining notes are on the crystal's structure and ground state.", "The crystal's relaxation began in space group R-3m with 18 atoms in the primitive cell, and didn't keep that symmetry.", "The magnetic order is undecided, since the lowest states are too close to rank with confidence. The spins lie 7.6 Å or more apart and hardly couple, so they would be paramagnetic at all but the lowest temperatures.", "The ground state's band edges weren't searched for again with spin–orbit coupling, so its gap with that may be too wide."]}, "run_times": {"this_property": ["HSE06 single point with band energies, 2 runs (36 atoms, 15 k-points, bands at 5 k-points, spin-polarised): 9.3 to 16 min each on 32 vCPUs (Intel Xeon).", "PBEsol+U single point, 2 runs (36 atoms, 4 k-points, spin-polarised): 53 to 61 s each on 4 vCPUs (Intel Xeon).", "PBEsol+U search for the lowest filling of the orbitals (36 atoms, 4 k-points, spin-polarised, light settings): 3.6 min on 4 vCPUs (Intel Xeon).", "Together these used 14 vCPU-hours."]}}